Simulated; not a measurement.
{"formula": "BaRh2O6", "space_group": "P-31m", "property": "phonon spectrum", "method": {"name": "harmonic phonons by finite displacements in r²SCAN", "program": "The DFT code for the forces and phonopy 4.13 for the interpolation, with our own scripts for the force constants and sums", "known_error": "In our tests on crystals that r²SCAN makes magnetic metals, the highest optical frequency at Γ, without any longitudinal shift, was typically 4% from the measured one and at worst 19% (12 crystals), but it gave a stable ferromagnet (hcp Co) a large imaginary mode in two programs."}, "notes": ["The force constants are from frozen waves at 4 distinct wavevectors, on a superlattice that is at least 10 Å across. The softest waves were calculated again with more k-points.", "The electrons are smeared by 0.15 eV, which weakens any anomaly that comes from the Fermi surface.", "The sums over the modes are given whether or not the crystal survives to each temperature, and leave out anharmonicity, thermal expansion, the electrons' part and the spins' part.", "The k-points can move a metal's low modes far: in our tests a denser mesh raised one by half in one metal, and made a large imaginary one real in another.", "The spectrum is that of this magnetic state, and weak moments that the real metal lacks could hide an instability.", "An instability that the Fermi surface causes between the calculated wavevectors could be missed, as could a weak one to a uniform strain.", "The Debye temperature is that of a Debye spectrum with the same mean frequency, and can lie far from the usual one, which rests on the sound waves.", "Wavevectors q are in the reciprocal axes of the conventional cell.", "The remaining notes are on the crystal's structure and ground state.", "Without a U, r²SCAN can turn an insulating oxide or halide with moments into a metal.", "r²SCAN can give a metal moments that are too large, or that the real one lacks, and can choose the wrong order."], "caution": "Some of these results are doubtful; see the notes after them.", "structure": {"cell": {"a": 5.231, "c": 5.592}, "sites": [["Ba", "1a", 0, 0, 0], ["Rh", "2d", "1/3", "2/3", 0.5], ["O", "6k", 0.3961, 0, 0.3056]], "relaxed_in": "r²SCAN", "starting_structure": "a calculated one from the Alexandria database"}, "values": {"has_imaginary_modes": false, "highest_frequency_cm-1": 663, "optical_frequencies_at_gamma_cm-1": [88, 88, 97, 219, 219, 220, 228, 282, 291, 291, 296, 296, 433, 433, 458, 458, 545, 565, 565, 581, 581, 595, 612, 663], "frequencies_at_zone_boundary_cm-1": {"L": [19, 73, 75, 94, 111, 117, 177, 184, 239, 240, 241, 244, 270, 349, 377, 380, 455, 485, 528, 561, 561, 578, 587, 592, 595, 606, 614], "M": [46, 57, 77, 94, 103, 109, 180, 187, 239, 243, 246, 246, 268, 346, 376, 379, 445, 500, 503, 547, 555, 574, 583, 595, 608, 610, 630], "A": [55, 55, 71, 71, 83, 106, 211, 211, 230, 233, 271, 292, 292, 299, 299, 430, 430, 476, 476, 548, 566, 566, 569, 569, 611, 622, 657]}, "dispersion_cm-1": {"(ζ, 0, 0)": {"ζ = 0": [0, 0, 0, 88, 88, 97, 219, 219, 220, 228, 282, 291, 291, 296, 296, 433, 433, 458, 458, 545, 565, 565, 581, 581, 595, 612, 663], "ζ = 1/4": [18, 54, 75, 83, 94, 127, 177, 202, 229, 236, 259, 272, 282, 320, 335, 414, 448, 480, 485, 540, 565, 577, 579, 588, 593, 614, 648], "ζ = 1/2": [46, 57, 77, 94, 103, 109, 180, 187, 239, 243, 246, 246, 268, 346, 376, 379, 445, 500, 503, 547, 555, 574, 583, 595, 608, 610, 630]}, "(ζ, ζ, 0)": {"ζ = 0": [0, 0, 0, 88, 88, 97, 219, 219, 220, 228, 282, 291, 291, 296, 296, 433, 433, 458, 458, 545, 565, 565, 581, 581, 595, 612, 663], "ζ = 1/3*": [57, 57, 94, 95, 95, 95, 192, 205, 205, 238, 238, 279, 302, 302, 348, 380, 491, 491, 513, 544, 544, 564, 601, 601, 610, 613, 613], "ζ = 1/2": [46, 57, 77, 94, 103, 109, 180, 187, 239, 243, 246, 246, 268, 346, 376, 379, 445, 500, 503, 547, 555, 574, 583, 595, 608, 610, 630]}, "(0, 0, ζ)": {"ζ = 0": [0, 0, 0, 88, 88, 97, 219, 219, 220, 228, 282, 291, 291, 296, 296, 433, 433, 458, 458, 545, 565, 565, 581, 581, 595, 612, 663], "ζ = 1/4*": [33, 33, 58, 82, 82, 102, 215, 215, 226, 229, 277, 293, 293, 297, 297, 431, 431, 467, 467, 546, 566, 566, 575, 575, 606, 611, 662], "ζ = 1/2": [55, 55, 71, 71, 83, 106, 211, 211, 230, 233, 271, 292, 292, 299, 299, 430, 430, 476, 476, 548, 566, 566, 569, 569, 611, 622, 657]}}, "density_of_states": {"bin_width_cm-1": 40, "percent_of_modes": [2, 9, 9, 3, 5, 8, 9, 4, 5, 4, 2, 4, 6, 5, 16, 9, 1]}, "mean_frequency_cm-1": 346, "mean_frequency_by_element_cm-1": {"Ba": 82, "Rh": 255, "O": 420}, "debye_temperature_of_the_mean_frequency_K": 663, "widest_gap_cm-1": 0, "zero_point_energy_meV_per_atom": 64.3, "vibrational_free_energy_meV_per_atom": {"50 K": 64, "100 K": 61, "200 K": 50, "298 K": 32, "600 K": -62, "1000 K": -241}, "vibrational_entropy_J_per_K_mol_atoms": {"50 K": 2.5, "100 K": 6.7, "200 K": 14.8, "298 K": 21.7, "600 K": 36.7, "1000 K": 48.9}, "isochoric_heat_capacity_J_per_K_mol_atoms": {"50 K": 4.1, "100 K": 8.4, "200 K": 15.3, "298 K": 19.2, "600 K": 23.2, "1000 K": 24.3}, "isochoric_specific_heat_at_298_K_J_per_g_K": 0.393, "mean_on_site_force_constant_N_per_m": {"Ba": 63, "Rh": 565, "O": 194}, "rms_displacement_along_one_axis_at_298_K_Å": null, "rms_displacement_along_one_axis_at_0_K_Å": null, "rms_displacement_by_axis_at_298_K_Å": null}, "ground_state": {"method": "r²SCAN", "program": "dft", "energy_above_hull_meV_per_atom": 38, "magnetic_order": "antiferromagnetic"}, "notes_on_the_results": {"notes": ["Those differ slightly, which adds to the error of any difference between the runs, and can by itself fail a check.", "No mode is imaginary at the wavevectors that were calculated. Between them the interpolation dips to 10i cm⁻¹ in a few modes, which is probably its own error. Calculated directly at q = (1/4, 0, 0), where it gave 9i, the lowest mode is 18 cm⁻¹.", "The zone's boundary is listed only where a wave doubles the cell. The softest mode there has 39% of its kinetic energy on Ba, 37% on Rh and 24% on O, and moves the atoms mostly perpendicular to c. O moves furthest.", "The spectrum has no gap wider than 6 cm⁻¹.", "The displacements are unsettled and may be far off, and the sums at 50 to 200 K are less sure than the rest, since they rest on the longest waves, which the interpolation makes too soft.", "It's calculated as a metal, without LO–TO splitting, so if the real crystal has a gap, the top of each band of modes may be too low.", "The forces are those of its calculated antiferromagnetic order at 0 K.", "The dispersion's lines are in the reciprocal axes of the conventional cell, and run from Γ up to the wave that doubles the primitive cell. A point with * is interpolated, which is least sure for the lowest branches, and can make a real mode imaginary. Here the interpolation may well make the lowest modes too soft.", "The remaining notes are on the crystal's structure and ground state.", "Against the structure on which the magnetic orders were first compared, the lowest one's relaxation shifts atoms by up to 0.07 Å.", "The ground state leaves out spin–orbit coupling, which is strong on Rh, and can change or remove the moments, and with them the order and any gap."]}, "run_times": {"this_property": ["r²SCAN single point, 54 runs (spin-polarised): from 16 s (18 atoms, 324 k-points) to 6.6 min (36 atoms, 384 k-points) on 16 vCPUs, summing to 2.0 h.", "r²SCAN single point, 2 runs (36 atoms, 384 k-points, spin-polarised): 21 min each on 16 vCPUs (AMD EPYC).", "phonopy, phonon spectrum and thermal properties from given force constants (9 atoms): 2 s on 4 vCPUs (AMD EPYC).", "phonopy, phonon density of states from given force constants (9 atoms): 1 s on 4 vCPUs (AMD EPYC).", "phonopy, phonon dispersion from given force constants (9 atoms): 2 s on 4 vCPUs (AMD EPYC).", "Together these used 43 vCPU-hours."]}}